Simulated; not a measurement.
{"formula": "Sb2S3", "space_group": "Pnma", "property": "a dopant's or impurity's charge states, levels and formation energy", "of": {"defect": "Pt on Sb's site", "site": ["Sb", "4c", 0.3524, 0.25, 0.9652]}, "series": ["Guests on Sb's site in Sb2S3 (Pnma)", "Pt on Sb's site in different crystals"], "results": {"r²SCAN+rVV10": {"method": {"name": "r²SCAN+rVV10 supercell at one k-point, searched from several starting structures in PBEsol, corrected for its size, and set against HSE06's band edges", "program": "VASP 6.6.1 for the supercells and the alignment of the band edges, and our DFT code for the host's permittivities, gap in HSE06 and competing phases, with our own scripts for the search, the relaxations and the size correction", "known_error": "As it's run here, against 33 measured levels of 4d and 5d metals on a site (21 in Si or Ge), this method was 0.18 eV off on average, or 14% of the gap (35% at worst), and mostly too high, where guessing mid-gap is 26% off. Any that it didn't find in the gap (5) count as at its edge. That passed our mark. The tests of the method as it's run here weren't blind: the calculation, and our rules for which values count, were refined after results on those cases had been seen, though nothing was fitted to them. Formation energies were checked only for 8 interstitial 3d metals in Si, and were 0.43 eV (16%) from measured ones on average, and mostly too low.", "formation_energies": "They are VASP's, and aren't shifted to our DFT code's, since no repeat in that code gave one. Only one of the host's elements is set by our DFT code's formation energy of the host. VASP's PAW files here are lighter, and on 247 binary compounds such files' formation energies differed from our DFT code's by 2% on average, but by up to 0.6 eV an ion in oxides."}, "values": {"stable_charges": null, "transition_levels": null, "formation_energy_with_fermi_level_at_valence_band_top_eV": null, "formation_energy_with_fermi_level_in_mid_gap_eV": null}}, "HSE06": {"method": {"name": "HSE06 supercell at one k-point, with the atoms relaxed from where r²SCAN+rVV10 left them after a search in PBEsol, and corrected for its size", "program": "Our DFT code, after the semilocal runs in VASP 6.6.1, with our own scripts for the search, the relaxations and the size correction", "known_error": "As it's run here, against 33 measured levels of 4d and 5d metals on a site (21 in Si or Ge), this method was 0.12 eV off on average, or 10% of the gap (32% at worst), and mostly too high, where guessing mid-gap is 26% off. Any that it didn't find in the gap (6) count as at its edge. That passed our mark. The tests of the method as it's run here weren't blind: the calculation, and our rules for which values count, were refined after results on those cases had been seen, though nothing was fitted to them."}, "values": {"stable_charges": null, "transition_levels": null}}, "DD-RSH-CAM": {"method": {"name": "DD-RSH-CAM supercell at one k-point, with the atoms relaxed from where r²SCAN+rVV10 left them after a search in PBEsol, and corrected for its size", "program": "Our DFT code, after the semilocal runs in VASP 6.6.1, with our own scripts for the search, the relaxations and the size correction", "known_error": "As it's run here, against 31 measured levels of 4d and 5d metals on a site (21 in Si or Ge), this method was 0.17 eV off on average, or 13% of the gap (32% at worst), and mostly too high, where guessing mid-gap is 25% off. Any that it didn't find in the gap (6) count as at its edge. That passed our mark. It gave no value for 2 more. The tests of the method as it's run here weren't blind: the calculation, and our rules for which values count, were refined after results on those cases had been seen, though nothing was fitted to them."}, "values": {"stable_charges": null, "transition_levels": null}}}, "explaining_quantities": {"about": "These are for the first supercell, and the charges that came out stable, except those whose energy is only an estimate. Each functional relaxes from the last one's structure, and stops once it's predicted to gain under 8 meV more (16 in r²SCAN, after its first step), so distances may be a few hundredths of an Å off its own minimum, or still the last one's. One k-point can split bonds that should be equal, by as much as 6% for a soft centre in a narrow gap, and so a splitting of that size doesn't show a real distortion. A guest's move off its site may be false too. Orbitals are Kohn–Sham ones at the supercell's one k-point, which misses the band edges, and count from that functional's own valence-band top with no correction for the cell's charge, so they aren't transition levels. The nearest atoms needn't all be bonded.", "host_band_edges_on_r²SCAN+rVV10's_structure_with_the_mean_potentials_aligned": {"r²SCAN+rVV10": {"valence_band_top_eV": 0.0}, "HSE06": {"valence_band_top_eV": -0.23, "conduction_band_bottom_eV": 1.6}}, "r²SCAN+rVV10": {"moments_and_shares": "within VASP's atomic spheres", "nearest_atoms_of_the_replaced_atom_Å": {"S": [2.47, 2.68, 2.68, 2.84, 2.84]}, "by_charge": {"+1": {"is_settled": false, "nearest_atoms_Å": {"S": [2.34, 2.41, 2.42, 2.43, 2.44, 2.5]}, "guest_off_its_site_Å": 0.4, "largest_move_of_a_host_atom_Å": 1.03, "the_cell's_moment_μB": 0, "highest_filled_orbital": {"eV": -0.06, "percent_on_the_guest": 6}, "lowest_empty_orbital": {"eV": 1.22, "percent_on_the_guest": 37}}, "0": {"is_settled": false, "nearest_atoms_Å": {"S": [2.38, 2.39, 2.39, 2.39, 2.49]}, "guest_off_its_site_Å": 0.35, "the_cell's_moment_μB": 1, "moment_on_the_guest_μB": 0.37, "highest_filled_orbital": {"eV": 0.16, "percent_on_the_guest": 39}, "lowest_empty_orbital": {"eV": 1.13, "percent_on_the_guest": 50}}, "-1": {"is_settled": false, "nearest_atoms_Å": {"S": [2.36, 2.36, 2.36, 2.37, 3.07]}, "guest_off_its_site_Å": 0.15, "largest_move_of_a_host_atom_Å": 0.75, "the_cell's_moment_μB": 0, "highest_filled_orbital": {"eV": 0.28, "percent_on_the_guest": 45}, "lowest_empty_orbital": {"eV": 1.64, "percent_on_the_guest": 21}}, "-3": {"is_settled": false, "nearest_atoms_Å": {"S": [2.26, 2.4, 2.78], "Sb": [2.64, 2.75]}, "largest_move_of_a_host_atom_Å": 0.75, "the_cell's_moment_μB": 0, "highest_filled_orbital": {"percent_on_the_guest": 39}, "lowest_empty_orbital": {"eV": 1.74, "percent_on_the_guest": 1}}}}, "HSE06": {"moments_and_shares": "Hirshfeld's and Voronoi's, in our DFT code", "nearest_atoms_of_the_replaced_atom_Å": {"S": [2.44, 2.67, 2.67, 2.82, 2.83]}, "by_charge": {"+2": {"is_settled": false, "nearest_atoms_Å": {"S": [2.34, 2.36, 2.37, 2.42, 2.44, 2.47]}, "guest_off_its_site_Å": 0.43, "largest_move_of_a_host_atom_Å": 1.09, "the_cell's_moment_μB": 1, "moment_on_the_guest_μB": 0.04, "highest_filled_orbital": {"eV": -0.13, "percent_on_the_guest": 1}, "lowest_empty_orbital": {"eV": 0.55, "percent_on_the_guest": 3}}, "+1": {"is_settled": false, "nearest_atoms_Å": {"S": [2.32, 2.38, 2.4, 2.41, 2.42, 2.47]}, "guest_off_its_site_Å": 0.39, "largest_move_of_a_host_atom_Å": 1.11, "the_cell's_moment_μB": 0, "highest_filled_orbital": {"eV": -0.13, "percent_on_the_guest": 3}, "lowest_empty_orbital": {"eV": 1.74, "percent_on_the_guest": 20}}, "-1": {"is_settled": false, "nearest_atoms_Å": {"S": [2.35, 2.35, 2.36, 2.36, 3.04]}, "guest_off_its_site_Å": 0.19, "largest_move_of_a_host_atom_Å": 0.78, "the_cell's_moment_μB": 0, "highest_filled_orbital": {"eV": 0.05, "percent_on_the_guest": 21}, "lowest_empty_orbital": {"eV": 2.13, "percent_on_the_guest": 6}}, "-3": {"is_settled": false, "nearest_atoms_Å": {"S": [2.26, 2.39, 2.83], "Sb": [2.63, 2.76]}, "guest_off_its_site_Å": 1.4, "the_cell's_moment_μB": 0, "highest_filled_orbital": {"percent_on_the_guest": 23}, "lowest_empty_orbital": {"eV": 2.15, "percent_on_the_guest": 0}}}}, "DD-RSH-CAM": {"moments_and_shares": "Hirshfeld's and Voronoi's, in our DFT code", "nearest_atoms_of_the_replaced_atom_Å": {"S": [2.44, 2.67, 2.67, 2.82, 2.83]}, "by_charge": {"+2": {"is_settled": false, "nearest_atoms_Å": {"S": [2.34, 2.36, 2.37, 2.42, 2.43, 2.46]}, "guest_off_its_site_Å": 0.42, "largest_move_of_a_host_atom_Å": 1.08, "the_cell's_moment_μB": 1, "moment_on_the_guest_μB": 0.03, "highest_filled_orbital": {"eV": -0.14, "percent_on_the_guest": 1}, "lowest_empty_orbital": {"eV": 0.6, "percent_on_the_guest": 3}}, "+1": {"is_settled": false, "nearest_atoms_Å": {"S": [2.32, 2.38, 2.4, 2.41, 2.42, 2.48]}, "guest_off_its_site_Å": 0.4, "largest_move_of_a_host_atom_Å": 1.09, "the_cell's_moment_μB": 0, "highest_filled_orbital": {"eV": -0.14, "percent_on_the_guest": 2}, "lowest_empty_orbital": {"eV": 1.72, "percent_on_the_guest": 19}}, "0": {"is_settled": false, "nearest_atoms_Å": {"S": [2.37, 2.38, 2.38, 2.38, 2.49]}, "guest_off_its_site_Å": 0.36, "the_cell's_moment_μB": 1, "highest_filled_orbital": {"eV": -0.08, "percent_on_the_guest": 17}, "lowest_empty_orbital": {"eV": 1.64, "percent_on_the_guest": 35}}, "-1": {"is_settled": false, "nearest_atoms_Å": {"S": [2.36, 2.36, 2.36, 2.36, 3.04]}, "guest_off_its_site_Å": 0.19, "largest_move_of_a_host_atom_Å": 0.78, "the_cell's_moment_μB": 0, "highest_filled_orbital": {"eV": -0.01, "percent_on_the_guest": 15}, "lowest_empty_orbital": {"eV": 2.11, "percent_on_the_guest": 5}}, "-3": {"is_settled": false, "nearest_atoms_Å": {"S": [2.25, 2.4, 2.86], "Sb": [2.63, 2.78]}, "the_cell's_moment_μB": 0, "highest_filled_orbital": {"eV": 0.25, "percent_on_the_guest": 20}, "lowest_empty_orbital": {"eV": 2.13, "percent_on_the_guest": 0}}}}}, "structure": {"host": {"relaxed_in": "r²SCAN+rVV10", "relaxed_by": "our DFT code", "cell": {"a": 11.467, "b": 3.841, "c": 11.223}, "sites": [["Sb", "4c", 0.029, 0.25, 0.1735], ["Sb", "4c", 0.3524, 0.25, 0.9652], ["S", "4c", 0.0497, 0.25, 0.6223], ["S", "4c", 0.2047, 0.25, 0.3092], ["S", "4c", 0.3759, 0.25, 0.561]], "starting_structure": "a calculated one from the Materials Project"}, "defect_in_r²SCAN+rVV10": {"supercell_vectors_Å": [[0.0, 0.0, -11.223], [0.0, -11.467, 0.0], [-11.522, 0.0, 0.0]], "the_16_nearest_atoms_from_the_guest_by_charge_Å": {"+1, not settled": [["S", -0.13, 2.12, -0.99], ["S", 1.65, -0.68, -1.62], ["S", 1.64, 0.86, 1.56], ["S", -1.75, -0.79, -1.49], ["S", -1.74, 0.73, 1.54], ["S", 0.81, -2.24, 0.78], ["Sb", 3.72, -0.24, 0.06], ["Sb", 1.8, 3.24, 0.75], ["Sb", -1.95, 3.16, 0.75], ["Sb", -3.83, -0.24, 0.1], ["Sb", 1.76, 1.3, -3.21], ["Sb", -2.04, 1.2, -3.14], ["S", -2.57, -2.84, 1.15], ["Sb", -0.5, -3.63, 2.29], ["S", 3.76, 2.04, -0.94], ["S", -0.55, -1.8, 4.02]], "0, not settled": [["S", 1.67, -0.85, -1.48], ["S", -1.68, -0.85, -1.47], ["S", -1.67, 0.74, 1.54], ["S", 1.69, 0.74, 1.53], ["S", 0.0, 2.27, -1.02], ["S", 1.9, -2.9, 1.21], ["Sb", -1.87, 3.13, 0.72], ["Sb", 1.87, 3.13, 0.71], ["S", -1.97, -2.92, 1.21], ["Sb", -3.75, -0.34, 0.12], ["Sb", 3.75, -0.34, 0.11], ["Sb", 1.89, 1.08, -3.15], ["Sb", -1.9, 1.08, -3.16], ["S", -3.86, 1.92, -0.89], ["S", 3.87, 1.92, -0.91], ["S", -0.01, -0.02, -4.44]], "-1, not settled": [["S", -1.68, -0.75, -1.48], ["S", 1.67, -0.75, -1.49], ["S", -1.64, 0.89, 1.45], ["S", 1.66, 0.88, 1.44], ["S", 0.02, 2.78, -1.28], ["S", 1.95, -2.72, 1.18], ["S", -2.0, -2.73, 1.19], ["Sb", -3.74, -0.18, 0.09], ["Sb", -1.81, 3.23, 0.52], ["Sb", 3.74, -0.18, 0.08], ["Sb", 1.82, 3.23, 0.51], ["Sb", 1.86, 1.21, -3.1], ["Sb", -1.88, 1.2, -3.11], ["S", -0.01, -1.8, 3.94], ["S", -0.01, 0.15, -4.45], ["S", -3.86, 2.06, -0.95]], "-3, not settled": [["S", 0.56, 2.18, 0.2], ["S", -1.64, -1.63, -0.64], ["Sb", -1.6, 0.43, -2.06], ["Sb", 1.96, 0.32, -1.9], ["S", 2.25, -1.6, -0.38], ["S", -1.34, 0.33, 2.61], ["Sb", -1.47, 2.65, 1.81], ["S", 0.25, -0.62, -3.51], ["Sb", -3.36, -0.72, 1.17], ["S", -3.51, 1.48, 0.11], ["S", 2.32, 0.53, 3.12], ["Sb", 2.35, 2.69, 1.94], ["Sb", 4.13, -0.78, 1.16], ["S", 4.11, 1.51, 0.25], ["S", -1.7, -3.41, 2.24], ["S", 2.19, -3.41, 2.25]]}}}, "notes": {"on all the methods": ["Charges from +3 to −3 were calculated, in a supercell of 60 atoms whose images lie 11.2 Å apart. There, at one mean-value k-point, away from Γ, VASP relaxed 73 defect structures with PBEsol, and then, with r²SCAN+rVV10, the best at each charge that the defect held. A relaxation stops, often at its first step in the second functional, once it is predicted to gain under 4 meV more in the first or 8 meV in the second (16 after its first step), and that gain is counted. One that runs out of steps may have up to 50 meV left. The size correction (after Kumagai and Oba) uses a static permittivity of 11 to 126 by axis. Each of two sites of Sb had its own search through the charges. The numbers here are for the site Sb2, on which the defect costs least in PBEsol at a charge of +1.", "The levels on the other site are only for information, and are from r²SCAN+rVV10's energies, counted from HSE06's valence-band top. On Sb1 it costs 0.36 eV less in mid-gap, and has (+3/+1) at 0.31 eV; (+1/−1) at 0.40 eV; (−1/−3) at 1.33 eV.", "Only the nearest neighbours are listed, so longer bonds may be left out.", "An element's sites are numbered in the order in which the structure lists them.", "Every value leaves out spin–orbit coupling, which in r²SCAN+rVV10 narrows the host's gap by 0.06 eV (4%). It is strong in the 5d shell of Pt, so any level or spin that involves that shell is less sure.", "The host was relaxed with its symmetry kept. On a coarser k-mesh that both codes took, VASP's gap with the supercell's PAW files differs from our DFT code's in HSE06 by −0.042 eV (−2.3%), and in DD-RSH-CAM by −0.082 eV (−4.5%). The conduction-band bottom is set by our DFT code's gap, so depths below it from VASP's cells would change by as much against VASP's own.", "DD-RSH-CAM's share of exact exchange comes from the electronic permittivity in r²SCAN, and wasn't made self-consistent. Fitted to the screening in the random-phase approximation on r²SCAN's bands, its inverse range is 1.24 Å⁻¹.", "The search can miss a lower structure. In the quickest 59 settled defects of a random sample, twelve further random starting structures at each charge that they held lowered the least energy at some Fermi level by over 0.1 eV in 8, in r²SCAN's first supercell, and by up to 1.3 eV (26% of that gap). This record's search had no such random structures.", "These energies are the first supercell's alone, at one k-point. ", "To scale any error here, 0.1 eV is 5.5% of this crystal's gap in HSE06. The tests and other runs of ours that the methods' notes cite mostly used earlier builds of the programs."], "on r²SCAN+rVV10": ["The band edges are HSE06's, by our DFT code, 1.8 eV apart, with the top placed by VASP. Unless it is said below, a deep level stays put while those edges move, so its depth changes by that edge's shift.", "The defect's levels aren't settled, since at a charge of +3 a rearrangement reached the far half of the cell. Started from the same rearrangement, the perfect supercell gains nothing that matters in PBEsol, so the rearrangement is the defect's own, and reaches too far for this cell.", "The study goes on without counting those runs of the defect, so none of the numbers below is settled. It takes more than one electron at once (negative U), and there the charge −2 lies 0.36 eV higher.", "At a charge of +1, it has 6 S at 2.34 to 2.50 Å, where Sb had 5 S at 2.47 to 2.84 Å, and lies 0.4 Å off the site, and one S atom has moved 1.0 Å towards the defect's site. At a charge of 0, with one unpaired electron and 84% of the atoms' spin on one Pt and one S, it has 5 S at 2.38 to 2.49 Å, where Sb had 5 S at 2.47 to 2.84 Å, and lies 0.4 Å off the site. At a charge of −1, it has 4 S at 2.36 Å, where Sb had 5 S at 2.47 to 2.84 Å (of which 1 S is now 3.07 Å away), and one S atom has moved 0.8 Å away from the defect's site. At a charge of −3, it has 4 S at 2.26 to 2.95 Å and 2 Sb at 2.64 to 2.75 Å, where Sb had 5 S at 2.47 to 2.84 Å (of which 1 S is now 3.92 Å away), and lies 1.4 Å off the site, and one S atom has moved 0.8 Å away from the defect's site.", "Formation energy, not settled: 1.31 eV with the Fermi level in mid-gap (0.47 eV at the valence-band top and −0.41 eV at the conduction-band bottom), under the conditions of growth that favour the defect most, with chemical potentials, counted from the elements at 0 K, of −0.80 eV for Pt and −0.40 eV for Sb, in equilibrium with solid PtS₂ from the Materials Project and solid PtSb₂ from the Materials Project. Where the energy is below zero, the defect would form until it had moved the Fermi level.", "At a charge of −1 the defect can capture a hole from the valence-band top, which frees 0.95 eV. Its luminescence isn't settled, since its levels aren't, so these numbers are only for information. The atoms then move, by 5.5 amu^½ Å in mass-weighted distance, and give 0.67 eV to phonons, so the emission peaks at 0.27 eV. Of that relaxation, 0.12 eV is the correction for the cell's size, mostly for the ions' polarisation beyond it. The motion and its forces are only those within the cell. By the forces that set off that motion, the phonons' mean energy is 11 meV, and so the Huang–Rhys factor is 60. That makes the band 0.20 eV wide at half its height in the cold, and 0.44 eV at 300 K. The two states' parabolas cross 0.03 eV up, which is the classical barrier to capture without light. Any error in HSE06's gap passes into these energies.", "At a charge of +3 at least one starting structure didn't settle, or moved atoms too far out for this cell, and is left out. Where Pt has a partly filled d or f shell, its levels are less sure, since r²SCAN misplaces such a shell.", "These further numbers aren't settled. Another state at a charge of +3 isn't counted, since a rearrangement reached the far half of the cell. If it is counted, then by r²SCAN+rVV10's own states, at +3, +2, +1, 0, −1, −2 and −3, (+3/+1) lies 0.32 eV above the valence-band top.", "The chemical potentials rest on energies at 0 K in r²SCAN+rVV10, by our DFT code, of the elements, the host and any competing phases, each relaxed within its symmetry and searched for lower magnetic states in small cells. Those phases were picked from lists of known and predicted crystals by earlier calculations and learned potentials' estimates, so one may have been missed. Unmeasured cells that seem to be only the host with a little of the guest weren't counted."], "on HSE06": ["The defect's levels aren't settled, since at a charge of +3 a rearrangement reached the far half of the cell. Started from the same rearrangement, the perfect supercell gains nothing that matters in PBEsol, so the rearrangement is the defect's own, and reaches too far for this cell. The study goes on without counting those runs of the defect, so none of the numbers below is settled.", "Our DFT code then relaxed the perfect cell and nine of the defect's structures in HSE06, on the same lattice but without dispersion forces. The perfect cell's atoms moved by up to 0.03 Å, which gained 0.14 eV, and the defect's structures were given the same moves beforehand. The valence-band top and the gap of 1.84 eV are HSE06's by our DFT code for the crystal's own cell, whose atoms were relaxed likewise, but on a k-mesh and with its symmetry kept. That widened the gap by 0.01 eV.", "At each structure's end our DFT code searched for a lower electronic state, with the net spin free. The atoms were held in that search, so it can miss a state that is lower only once they have moved. For the states that count it found none more than 0.03 eV lower.", "As the Fermi level rises through the gap, the defect's charge goes from +2 to +1, then −1, then −3. (+2/+1) lies 0.11 eV above the valence-band top and 1.73 eV below the conduction-band bottom. (+1/−1) lies 0.83 eV above the valence-band top and 1.01 eV below the conduction-band bottom. It takes more than one electron at once (negative U), and there the charge −2 lies 0.43 eV higher.", "At a charge of +1, it has 6 S at 2.32 to 2.47 Å, where Sb had 5 S at 2.43 to 2.83 Å, and lies 0.4 Å off the site, and one S atom has moved 1.1 Å towards the defect's site. At a charge of +2, with one unpaired electron and 74% of the atoms' spin on one Sb and four S, it has 6 S at 2.34 to 2.47 Å, where Sb had 5 S at 2.43 to 2.83 Å, and lies 0.4 Å off the site, and one S atom has moved 1.1 Å towards the defect's site. At a charge of −1, it has 4 S at 2.36 Å, where Sb had 5 S at 2.43 to 2.83 Å (of which 1 S is now 3.04 Å away), and one S atom has moved 0.8 Å away from the defect's site. At a charge of −3, it has 4 S at 2.26 to 2.96 Å and 1 Sb at 2.63 Å, where Sb had 5 S at 2.43 to 2.83 Å (of which 1 S is now 3.94 Å away), and lies 1.4 Å off the site, and one S atom has moved 0.8 Å away from the defect's site.", "The defect's own relaxation in HSE06 gained 0.03 eV at +3, 0.12 eV at +2, 0.05 eV at +1, 0.02 eV at 0, 0.05 eV at −1, 0.05 eV at −2 and 0.05 eV at −3. At a charge of +2 a carrier has a wide orbital, which in so small a cell gains up to 0.09 eV too much by exchange with itself, so it may be bound that much less.", "At a charge of +1 the defect can capture an electron from the conduction-band bottom, which frees 0.98 eV. Its luminescence isn't settled, since its levels aren't, so these numbers are only for information. The atoms then move, by 16.3 amu^½ Å in mass-weighted distance, and give 0.88 eV to phonons, so the emission peaks at 0.10 eV. Of that relaxation, 0.12 eV is the correction for the cell's size, mostly for the ions' polarisation beyond it. The motion and its forces are only those within the cell. By the forces that set off that motion, the phonons' mean energy is 17 meV, and so the Huang–Rhys factor is 54. That makes the band 0.28 eV wide at half its height in the cold, and 0.51 eV at 300 K. The two states' parabolas cross 0.00 eV up, which is the classical barrier to capture without light. Any error in HSE06's gap passes into these energies. This capture is at the level (+1/0), 0.85 eV above the valence-band top and 0.98 eV below the conduction-band bottom. That isn't among the levels above, since the state at a charge of 0 misses being stable by 0.02 eV where it comes nearest. In that state, with one unpaired electron and 78% of the atoms' spin on one Pt and one S, it has 5 S at 2.37 to 2.48 Å, where Sb had 5 S at 2.43 to 2.83 Å, and lies 0.4 Å off the site.", "At a charge of +3 at least one starting structure didn't settle, or moved atoms too far out for this cell, and is left out. Where Pt has a partly filled d or f shell, its levels are less sure, since its starting structures and spins come from semilocal functionals, and a hybrid too can misplace such a shell. That near the valence-band top, and at so high a charge, (+2/+1) may not lie in the gap at all, given the error of the correction for the cell's size.", "These further numbers aren't settled. Another state at a charge of +3 isn't counted, since a rearrangement reached the far half of the cell before the hybrid's own relaxation. If it is counted, then by HSE06's own states, at +3, +2, +1, 0, −1, −2 and −3, (+3/+1) lies 0.28 eV above the valence-band top."], "on DD-RSH-CAM": ["The defect's levels aren't settled, since at a charge of +3 a rearrangement reached the far half of the cell. Started from the same rearrangement, the perfect supercell gains nothing that matters in PBEsol, so the rearrangement is the defect's own, and reaches too far for this cell. The study goes on without counting those runs of the defect, so none of the numbers below is settled.", "Our DFT code then relaxed the perfect cell and nine of the defect's structures in DD-RSH-CAM, on the same lattice but without dispersion forces. The perfect cell's atoms moved by up to 0.03 Å, which gained 0.10 eV, and the defect's structures were given the same moves beforehand. The valence-band top and the gap of 1.81 eV are DD-RSH-CAM's by our DFT code for the crystal's own cell, whose atoms were relaxed likewise, but on a k-mesh and with its symmetry kept. That widened the gap by 0.01 eV. DD-RSH-CAM's share of exact exchange falls from 100% at short range to 9% at long range, which is the inverse of the crystal's electronic permittivity, and is half way between at 0.4 Å.", "At each structure's end our DFT code searched for a lower electronic state, with the net spin free. The atoms were held in that search, so it can miss a state that is lower only once they have moved. For the states that count it found none more than 0.03 eV lower.", "It takes more than one electron at once (negative U), and there the charge −2 lies 0.44 eV higher.", "That puts (+1/0) 0.99 eV, (0/−1) 0.88 eV and (−1/−3) 0.42 eV below HSE06's conduction-band bottom.", "At a charge of +1, it has 6 S at 2.32 to 2.48 Å, where Sb had 5 S at 2.44 to 2.83 Å, and lies 0.4 Å off the site, and one S atom has moved 1.1 Å towards the defect's site. At a charge of +2, with one unpaired electron and 73% of the atoms' spin on one Sb and four S, it has 6 S at 2.34 to 2.46 Å, where Sb had 5 S at 2.44 to 2.83 Å, and lies 0.4 Å off the site, and one S atom has moved 1.1 Å towards the defect's site. At a charge of 0, with one unpaired electron and 79% of the atoms' spin on one Pt and one S, it has 5 S at 2.37 to 2.49 Å, where Sb had 5 S at 2.44 to 2.83 Å, and lies 0.4 Å off the site. At a charge of −1, it has 4 S at 2.36 Å, where Sb had 5 S at 2.44 to 2.83 Å (of which 1 S is now 3.04 Å away), and one S atom has moved 0.8 Å away from the defect's site. At a charge of −3, it has 4 S at 2.25 to 2.98 Å and 1 Sb at 2.63 Å, where Sb had 5 S at 2.44 to 2.83 Å (of which 1 S is now 3.95 Å away), and lies 1.4 Å off the site, and one S atom has moved 0.8 Å away from the defect's site.", "The defect's own relaxation in DD-RSH-CAM gained 0.03 eV at +3, 0.09 eV at +2, 0.04 eV at +1, 0.01 eV at 0, 0.04 eV at −1, 0.05 eV at −2 and 0.05 eV at −3. At a charge of +2 a carrier has a wide orbital, which in so small a cell gains up to 0.15 eV too much by exchange with itself, so it may be bound that much less.", "At a charge of −3 the defect can capture a hole from the valence-band top, which frees 1.02 eV. Its luminescence isn't settled, since its levels aren't, so these numbers are only for information. The atoms then move, by 10.4 amu^½ Å in mass-weighted distance, and give 0.70 eV to phonons, so the emission peaks at 0.32 eV. Of that relaxation, 0.09 eV is the correction for the cell's size, mostly for the ions' polarisation beyond it. The motion and its forces are only those within the cell. By the forces that set off that motion, the phonons' mean energy is 14 meV, and so the Huang–Rhys factor is 49. That makes the band 0.24 eV wide at half its height in the cold, and 0.45 eV at 300 K. The two states' parabolas cross 0.04 eV up, which is the classical barrier to capture without light. Any error in DD-RSH-CAM's gap passes into these energies. This capture is at the level (−2/−3), 1.02 eV above the valence-band top and 0.79 eV below the conduction-band bottom. That isn't among the levels above, since the state at a charge of −2 misses being stable by 0.44 eV where it comes nearest. In that state, with one unpaired electron and 43% of the atoms' spin on one Pt, it has 4 S at 2.33 to 2.51 Å and 1 Sb at 2.76 Å, where Sb had 5 S at 2.44 to 2.83 Å (of which 1 S is now 3.71 Å away), and lies 1.0 Å off the site.", "At a charge of +3 at least one starting structure didn't settle, or moved atoms too far out for this cell, and is left out. Where Pt has a partly filled d or f shell, its levels are less sure, since its starting structures and spins come from semilocal functionals, and a hybrid too can misplace such a shell. That near the valence-band top, and at so high a charge, (+2/+1) may not lie in the gap at all, given the error of the correction for the cell's size.", "These further numbers aren't settled. Another state at a charge of +3 isn't counted, since a rearrangement reached the far half of the cell before the hybrid's own relaxation. If it is counted, then by DD-RSH-CAM's own states, at +3, +2, +1, 0, −1, −2 and −3, (+3/+1) lies 0.30 eV above the valence-band top."]}, "run_times": ["HSE06 single point, with a search for lower states, in our DFT code, 2 runs (60 atoms): 154 to 761 s each on 8 vCPUs (AMD EPYC, Intel Xeon).", "HSE06 relaxation, with a search for lower states, in our DFT code, 10 runs (60 atoms): 137 to 1,117 s each on 8 vCPUs (AMD EPYC, Intel Xeon).", "HSE06 band edges of the host in our DFT code, 2 runs (20 atoms): 23 to 29 s each on 16 vCPUs (AMD EPYC).", "HSE06 relaxation of the host's own cell in our DFT code (20 atoms): 162 s on 8 vCPUs (Intel Xeon).", "DD-RSH-CAM single point, with a search for lower states, in our DFT code, 2 runs (60 atoms): 320 to 1,212 s each on 8 vCPUs (Intel Xeon).", "DD-RSH-CAM relaxation, with a search for lower states, in our DFT code, 10 runs (60 atoms): 221 to 4,117 s each on 8 vCPUs (AMD EPYC, Intel Xeon).", "DD-RSH-CAM band edges of the host in our DFT code, 2 runs (20 atoms): 34 to 42 s each on 16 vCPUs (AMD EPYC).", "DD-RSH-CAM relaxation of the host's own cell in our DFT code (20 atoms): 129 s on 8 vCPUs (AMD EPYC)."]}